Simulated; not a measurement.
{"formula": "NaCdAsO4", "space_group": "Pnma", "property": "Bader charges", "method": {"name": "r²SCAN, with Bader's analysis of the density", "program": "our DFT code", "known_error": "In our tests on over 100 crystals, our DFT code's and VASP's mean charges of an element differed by 0.01 e in the median, and by about 0.3 e at most, in perchlorates, where our DFT code's match a calculation with all the electrons."}, "notes": ["A Bader charge is not an oxidation state: in a salt it's usually smaller, and in an alloy it also counts how the atoms share the space.", "Our own script averages the atoms' charges, and gives any maximum of the density on a bond between two like atoms of a non-metal or metalloid to those atoms.", "The remaining notes are on the crystal's structure and ground state.", "The gap in r²SCAN is typically 20 to 30% too narrow, by our tests."], "values": {"mean_charges_e": {"Na": 0.88, "Cd": 1.4, "As": 2.78, "O": -1.27}, "mean_basin_volumes_Å3": {"Na": 8.4, "Cd": 15.3, "As": 7.9, "O": 16.0}}, "structure": {"cell": {"a": 11.174, "b": 6.562, "c": 5.226}, "sites": [["Na", "4a", 0, 0, 0], ["Cd", "4c", 0.2182, 0.25, 0.4889], ["As", "4c", 0.3996, 0.25, 0.9348], ["O", "4c", 0.0402, 0.25, 0.6858], ["O", "4c", 0.3964, 0.25, 0.2559], ["O", "8d", 0.1714, 0.5486, 0.2934]], "relaxed_in": "r²SCAN", "starting_structure": "a measured one from the Crystallography Open Database"}, "ground_state": {"method": "r²SCAN", "program": "our DFT code", "energy_above_hull_meV_per_atom": 0, "magnetic_order": "none"}, "run_times": {"this_property": ["Our DFT code, r²SCAN single point with Bader charges (28 atoms, 108 k-points): 17 s on 16 vCPUs (AMD EPYC)."]}}